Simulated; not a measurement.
{"formula": "BaGa2Sn", "space_group": "Pnma", "property": "Mössbauer parameters", "of": {"nucleus": "119Sn"}, "method": {"name": "r²SCAN", "program": "dft", "known_error": "In our tests its isomer shifts missed 27 measured ones by 0.12 mm/s on average, and its splittings were typically a quarter off, and too large for tin(II)."}, "notes": ["The parameters are for atoms at rest. Velocities are for the γ ray of 23.87 keV. The splitting has the sign of eQVzz, for the excited level's tabulated quadrupole moment Q of −132 mb (Stone, IAEA, INDC(NDS)-0833, 2021).", "The isomer shift is against CaSnO₃ or SnO₂, from the density at the nucleus by a straight line that is fitted to the measured shifts of 27 sites. How well it ranks similar crystals hasn't been tested.", "Spin–orbit coupling is left out, which can move the gradients at and beside Sn. In our tests it moved some heavy elements' by next to nothing, and Bi's in Bi₂Se₃ by over half."], "values": {"sites": {"Sn": {"isomer_shift_mm_per_s": 2.2, "quadrupole_splitting_mm_per_s": -0.93, "Vzz_1e21_V_per_m2": 10.5, "asymmetry": 0.66, "Vzz_axis": "along b"}}}, "structure": {"cell": {"a": 7.773, "b": 4.708, "c": 11.934}, "sites": [["Ba", "4c", 0.1317, 0.25, 0.1329], ["Ga", "4c", 0.0324, 0.25, 0.6589], ["Ga", "4c", 0.1899, 0.25, 0.8468], ["Sn", "4c", 0.1444, 0.25, 0.4319]], "relaxed_in": "r²SCAN", "starting_structure": "a calculated one from the Alexandria database"}, "ground_state": {"method": "r²SCAN", "program": "dft", "energy_above_hull_meV_per_atom": 67, "magnetic_order": "none"}, "notes_on_the_results": {"notes": ["By Löwdin's projections, Sn's valence shell holds 1.33 s and 2.48 p electrons, of which the p orbital along the axis of Vzz holds 0.72 electrons, and the two across it 0.88 each on average. These counts move charge from anions to cations, so they compare only between sites with like neighbours, and to about 0.03 electron. In our tests an imbalance of under 0.2 electron followed the gradient poorly. In a few test crystals an s electron was worth about +3.6 mm/s of shift, and a p electron −0.4."]}, "run_times": {"this_property": ["r²SCAN single point with electric field gradients, 2 runs (16 atoms): 24 s (210 k-points) and 42 s (432 k-points) on 16 vCPUs (Intel Xeon).", "r²SCAN single point (16 atoms, 210 k-points): 35 s on 16 vCPUs (Intel Xeon).", "Together these used 27 vCPU-minutes."]}}